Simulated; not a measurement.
{"material": "Pm-3m ScAl₃(100) on P2₁3 CoSi(100)", "family": "joints between two conductors", "design": {"substrate": "CoSi", "film": "ScAl3", "fit": 1}, "method": "One abrupt interface between two stoichiometric slabs in vacuum, at 0 K, with the film strained to the substrate. Indices are on the axes of each space group's standard setting. Each crystal was relaxed beforehand in r²SCAN+rVV10 in VASP. The learned potential PET-MAD ranked its faces and endings, and with D3 chose the arrangement, and but for magnetic metals and some other magnets set the film's thinning and inner displacements and each slab's far face, which DFT holds as they are. r²SCAN+rVV10 in our DFT code (PAW, 480 eV, dipole correction) relaxed up to 6 Å on each side of the interface, and the same atoms of each slab alone, for up to three pairs of endings. The values are those of the pair with the highest work of separation less the cost of its two cuts, which is the potential's less what the bare slabs gain in DFT.", "check_against_measurements": {"summary": "The works were compared with published values for 30 pairs. The 6 pairs of solid elements, whose values rest on estimated surface energies, were 0.27 J/m² off (root mean square), but the 24 of a metal on a carbide, nitride or boride, mostly measured as liquid drops and then raised by 28% (the median by which the solid metals' calculated surface energies exceed their liquids' measured surface tensions), were 1.3 J/m² too high on average, and their differences hardly beat predicting none (1.15 against 1.26 J/m²). The work functions of 41 faces, nearly all of elements, were 0.31 eV off, and 0.11 eV too low on average. Works between other compounds, and the distance, are unchecked. About a fifth of the library was added after this comparison: most of its magnets, ordered alloys and semimetals, every crystal of over 24 atoms, and those with Pr, Nd or a noble gas.", "properties": {"work of separation": {"bar": "missed, with an error in a change of 1.18 J/m², against a bar of 0.45 and 1.44 for predicting no change", "least_change_taken_as_resolved": "1.45 J/m²"}, "contact potential": {"bar": "missed, with an error in a change of 0.41 eV, against a bar of 0.30 and 0.82 for predicting no change", "least_change_taken_as_resolved": "0.45 eV"}}}, "warnings": ["Nothing tests how far the two crystals would react in time, or whether this interface could be grown. Other faces, endings or oxygen contents can give very different values."], "substrate": {"formula": "CoSi", "space_group": "P2_13", "lattice_lengths_A": [4.376, 4.376, 4.376], "face": "(100)", "cells_in_the_ending": 1, "outer_planes_before_relaxing": "CoSi, CoSi at 0.9 Å, CoSi at 2.2 Å", "on_the_relaxed_bare_face": "each element's outermost atom lies at a depth of 0.0 Å for Si and 0.0 Å for Co", "bare_work_function_eV": 4.6}, "film": {"formula": "ScAl3", "space_group": "Pm-3m", "lattice_lengths_A": [4.079, 4.079, 4.079], "face": "(100)", "cells_in_the_ending": 1, "outer_planes_before_relaxing": "Al₂, ScAl at 2.0 Å", "on_the_relaxed_bare_face": "each element's outermost atom lies at a depth of 0.0 Å for Al and 2.2 Å for Sc", "note": "The lattice lengths are the unstrained crystal's, and the bare levels the strained film's.", "bare_work_function_eV": 4.27}, "fit": "5 cells of ScAl₃(100) on 4 of CoSi(100), with [02-1] along [010], in 76.6 Å² and 156 atoms; the film is strained by −4.1% and −4.1% in the plane and +2.6% along its normal", "values": {"work_of_separation_J_per_m2": 2.9, "shortest_distance_across_A": 2.27, "contact_potential_eV": -0.33}, "standard_errors": {"work_of_separation_J_per_m2": 0.05, "contact_potential_eV": 0.33}, "definitions": {"work_of_separation_J_per_m2": "The energy to part the interface into two relaxed slabs, with the film still strained.", "shortest_distance_across_A": "The shortest distance between an atom of the substrate and one of the film.", "contact_potential_eV": "The film's work function less the substrate's, on the bare faces that join.", "standard_errors": "Rough allowances for tied endings, a field in a slab, charge in r²SCAN's bands or a semimetal's gap on the k-mesh. They aren't statistical, and leave out the method's own error."}, "search": ["the learned potential PET-MAD, with D3's dispersion, relaxed 32 placings of 2 pairs of endings, and has a work of separation of 3.12 J/m² for this one", "CoSi ends, before relaxing and in one cell of its face, in CoSi, CoSi at 0.9 Å, CoSi at 2.2 Å", "ScAl₃ ends, before relaxing and in one cell of its face, in Al₂, ScAl at 2.0 Å"], "other_endings": ["in the same DFT with ScAl₃ ending in ScAl, Al₂ at 2.0 Å, which ranks 0.07 J/m² behind: contact potential −0.99 eV and work of separation 2.80 J/m², with a bare work function of 3.61 eV for ScAl₃ and Sc–Co nearest across (its joined cell's furthest atom, of Al, moved 0.34 Å)", "another pair of endings ties with the first, in this ranking or in the potential's alone, so its values could have come first"], "bonding": "shortest distance across 2.27 Å (Al–Co, the film's atom first); contacts within 1.17 times their covalent radii and 0.7 Å of both atoms' shortest: Al–Co 18.3 per nm² at 2.27–2.88 Å, Al–Si 10.4 per nm² at 2.44–2.70 Å", "structure": {"cell_A": [[8.752, 0.0, 0.0], [0.0, 8.752, 0.0], [0.0, 0.0, 38.4]], "symbols": "Co Si Si Co Co Si Si Co Co Si Si Co Co Si Si Co Co Si Si Co Co Si Si Co Co Si Si Co Co Si Si Co Co Si Si Co Co Si Si Co Co Si Si Co Co Si Si Co Co Si Si Co Co Si Si Co Co Si Si Co Co Si Si Co Co Si Si Co Co Si Si Co Co Si Si Co Co Si Si Co Co Si Si Co Co Si Si Co Co Si Si Co Co Si Si Co Sc Al Al Al Sc Al Al Al Sc Al Al Al Sc Al Al Al Sc Al Al Al Sc Al Al Al Sc Al Al Al Sc Al Al Al Sc Al Al Al Sc Al Al Al Sc Al Al Al Sc Al Al Al Sc Al Al Al Sc Al Al Al Sc Al Al Al", "substrate_atoms": 96, "positions_from_the_learned_potential_A": [[0.47, 1.76, 7.21], [2.67, 2.56, 7.14], [0.42, 3.94, 7.79], [2.64, 0.42, 8.02], [1.74, 2.65, 9.3], [3.97, 1.77, 9.29], [1.77, 0.41, 10.1], [3.92, 3.9, 10.18], [0.46, 1.72, 11.43], [2.6, 2.59, 11.47], [0.41, 3.97, 12.29], [2.64, 0.46, 12.33], [1.73, 2.64, 13.61], [3.97, 1.78, 13.66], [1.78, 0.4, 14.46], [3.92, 3.91, 14.52], [0.45, 1.71, 15.77], [2.59, 2.61, 15.83], [0.41, 3.95, 16.63], [2.64, 0.46, 16.63], [1.71, 2.65, 17.93], [3.95, 1.79, 18.0], [1.76, 0.45, 18.72], [3.97, 3.88, 18.96], [0.47, 6.13, 7.21], [2.67, 6.94, 7.14], [0.42, 8.32, 7.79], [2.64, 4.79, 8.02], [1.74, 7.03, 9.3], [3.97, 6.15, 9.29], [1.77, 4.78, 10.1], [3.92, 8.28, 10.18], [0.46, 6.1, 11.43], [2.6, 6.97, 11.47], [0.41, 8.34, 12.29], [2.64, 4.83, 12.33], [1.73, 7.02, 13.61], [3.97, 6.15, 13.66], [1.78, 4.79, 14.47], [3.93, 8.29, 14.51], [0.47, 6.1, 15.77], [2.62, 6.96, 15.83], [0.41, 8.34, 16.65], [2.67, 4.84, 16.71], [1.71, 7.01, 17.94], [3.95, 6.14, 18.13], [1.65, 4.82, 18.8], [3.84, 8.35, 18.76], [4.85, 1.76, 7.21], [7.05, 2.56, 7.14], [4.79, 3.94, 7.79], [7.02, 0.42, 8.02], [6.11, 2.65, 9.3], [8.34, 1.77, 9.29], [6.14, 0.41, 10.1], [8.29, 3.9, 10.18], [4.83, 1.72, 11.43], [6.97, 2.59, 11.47], [4.79, 3.97, 12.29], [7.02, 0.46, 12.33], [6.11, 2.64, 13.61], [8.34, 1.78, 13.66], [6.16, 0.41, 14.47], [8.3, 3.91, 14.5], [4.84, 1.72, 15.77], [7.0, 2.58, 15.82], [4.79, 3.95, 16.64], [7.06, 0.46, 16.73], [6.11, 2.62, 17.93], [8.34, 1.76, 18.2], [6.02, 0.46, 18.79], [8.22, 3.99, 18.78], [4.85, 6.13, 7.21], [7.05, 6.94, 7.14], [4.79, 8.32, 7.79], [7.02, 4.79, 8.02], [6.11, 7.03, 9.3], [8.34, 6.15, 9.29], [6.14, 4.78, 10.1], [8.29, 8.28, 10.18], [4.83, 6.1, 11.43], [6.97, 6.97, 11.47], [4.79, 8.34, 12.29], [7.02, 4.83, 12.33], [6.11, 7.02, 13.61], [8.34, 6.15, 13.66], [6.15, 4.78, 14.46], [8.28, 8.29, 14.52], [4.84, 6.1, 15.78], [6.97, 6.99, 15.85], [4.8, 8.32, 16.64], [7.01, 4.84, 16.63], [6.11, 7.02, 18.02], [8.34, 6.17, 18.01], [6.09, 4.8, 18.69], [8.39, 8.24, 19.1], [8.74, 7.91, 31.26], [7.86, 1.79, 31.22], [0.86, 0.91, 29.18], [6.99, 0.04, 29.18], [8.74, 7.92, 27.08], [7.86, 1.79, 27.06], [0.84, 0.9, 24.98], [6.99, 0.03, 24.98], [0.02, 7.84, 22.88], [7.87, 1.78, 22.94], [0.77, 0.93, 20.91], [7.01, 0.07, 21.0], [1.73, 2.66, 31.26], [0.86, 5.29, 31.22], [2.61, 4.41, 29.18], [8.74, 3.54, 29.18], [1.74, 2.67, 27.08], [0.86, 5.29, 27.06], [2.6, 4.42, 25.0], [8.74, 3.54, 24.99], [1.76, 2.63, 22.95], [0.85, 5.25, 22.89], [2.67, 4.37, 20.98], [0.11, 3.52, 20.92], [5.24, 0.91, 31.26], [4.36, 3.54, 31.22], [6.11, 2.66, 29.18], [3.49, 1.79, 29.18], [5.24, 0.92, 27.08], [4.36, 3.54, 27.06], [6.12, 2.67, 24.99], [3.48, 1.78, 25.0], [5.23, 0.99, 22.92], [4.36, 3.59, 22.98], [6.11, 2.77, 20.46], [3.41, 1.77, 20.57], [6.99, 4.41, 31.26], [6.11, 7.04, 31.22], [7.86, 6.16, 29.18], [5.24, 5.29, 29.18], [6.99, 4.42, 27.08], [6.11, 7.04, 27.06], [7.86, 6.16, 24.98], [5.24, 5.3, 25.0], [6.97, 4.42, 22.91], [6.1, 7.06, 22.91], [7.7, 6.05, 20.52], [5.07, 5.3, 20.9], [3.48, 6.16, 31.26], [2.61, 0.04, 31.22], [4.36, 7.91, 29.18], [1.74, 7.04, 29.18], [3.49, 6.17, 27.08], [2.61, 0.04, 27.06], [4.38, 7.93, 24.99], [1.73, 7.05, 24.99], [3.45, 6.21, 22.96], [2.62, 0.04, 22.86], [4.44, 7.95, 20.93], [1.9, 7.06, 20.42]], "relaxed_positions_A": [[0.47, 1.76, 7.21], [2.67, 2.56, 7.14], [0.42, 3.94, 7.79], [2.64, 0.42, 8.02], [1.74, 2.65, 9.3], [3.97, 1.77, 9.29], [1.77, 0.41, 10.1], [3.92, 3.9, 10.18], [0.46, 1.72, 11.43], [2.6, 2.59, 11.47], [0.41, 3.97, 12.29], [2.64, 0.46, 12.33], [1.73, 2.64, 13.61], [3.97, 1.78, 13.66], [1.77, 0.4, 14.46], [3.92, 3.92, 14.52], [0.45, 1.71, 15.8], [2.6, 2.6, 15.83], [0.4, 3.96, 16.64], [2.64, 0.45, 16.65], [1.72, 2.66, 17.92], [3.96, 1.79, 18.03], [1.76, 0.48, 18.74], [3.96, 3.89, 19.0], [0.47, 6.13, 7.21], [2.67, 6.94, 7.14], [0.42, 8.32, 7.79], [2.64, 4.79, 8.02], [1.74, 7.03, 9.3], [3.97, 6.15, 9.29], [1.77, 4.78, 10.1], [3.92, 8.28, 10.18], [0.46, 6.1, 11.43], [2.6, 6.97, 11.47], [0.41, 8.34, 12.29], [2.64, 4.83, 12.33], [1.73, 7.02, 13.61], [3.97, 6.15, 13.66], [1.78, 4.79, 14.47], [3.93, 8.29, 14.52], [0.45, 6.1, 15.8], [2.62, 6.96, 15.84], [0.41, 8.34, 16.67], [2.67, 4.83, 16.72], [1.72, 7.01, 17.97], [3.95, 6.14, 18.13], [1.66, 4.81, 18.82], [3.82, 8.34, 18.78], [4.85, 1.76, 7.21], [7.05, 2.56, 7.14], [4.79, 3.94, 7.79], [7.02, 0.42, 8.02], [6.11, 2.65, 9.3], [8.34, 1.77, 9.29], [6.14, 0.41, 10.1], [8.29, 3.9, 10.18], [4.83, 1.72, 11.43], [6.97, 2.59, 11.47], [4.79, 3.97, 12.29], [7.02, 0.46, 12.33], [6.11, 2.64, 13.61], [8.34, 1.78, 13.66], [6.16, 0.41, 14.47], [8.3, 3.92, 14.51], [4.84, 1.72, 15.79], [7.0, 2.58, 15.84], [4.78, 3.95, 16.66], [7.06, 0.45, 16.75], [6.11, 2.63, 17.99], [8.35, 1.76, 18.19], [6.01, 0.46, 18.81], [8.21, 3.98, 18.81], [4.85, 6.13, 7.21], [7.05, 6.94, 7.14], [4.79, 8.32, 7.79], [7.02, 4.79, 8.02], [6.11, 7.03, 9.3], [8.34, 6.15, 9.29], [6.14, 4.78, 10.1], [8.29, 8.28, 10.18], [4.83, 6.1, 11.43], [6.97, 6.97, 11.47], [4.79, 8.34, 12.29], [7.02, 4.83, 12.33], [6.11, 7.02, 13.61], [8.34, 6.15, 13.66], [6.15, 4.78, 14.46], [8.29, 8.29, 14.53], [4.84, 6.1, 15.81], [6.97, 6.99, 15.87], [4.8, 8.32, 16.65], [7.01, 4.83, 16.67], [6.11, 7.02, 18.05], [8.35, 6.17, 18.06], [6.09, 4.82, 18.73], [8.41, 8.24, 19.18], [8.7, 7.93, 31.31], [7.83, 1.81, 31.27], [0.83, 0.93, 29.23], [6.95, 0.05, 29.23], [8.7, 7.94, 27.13], [7.83, 1.81, 27.11], [0.82, 0.92, 25.04], [6.96, 0.05, 25.03], [-0.03, 7.86, 22.93], [7.85, 1.81, 22.95], [0.75, 0.95, 20.95], [6.99, 0.1, 21.02], [1.7, 2.68, 31.31], [0.83, 5.31, 31.27], [2.58, 4.43, 29.23], [8.7, 3.56, 29.23], [1.7, 2.68, 27.13], [0.83, 5.31, 27.11], [2.57, 4.43, 25.05], [8.71, 3.56, 25.05], [1.71, 2.65, 23.02], [0.83, 5.26, 22.94], [2.63, 4.4, 21.02], [0.08, 3.54, 20.96], [5.2, 0.93, 31.31], [4.33, 3.56, 31.27], [6.08, 2.68, 29.23], [3.45, 1.81, 29.23], [5.2, 0.93, 27.13], [4.33, 3.56, 27.11], [6.09, 2.69, 25.03], [3.45, 1.8, 25.04], [5.21, 0.99, 22.97], [4.32, 3.58, 22.99], [6.08, 2.77, 20.49], [3.35, 1.8, 20.6], [6.95, 4.43, 31.31], [6.08, 7.06, 31.27], [7.83, 6.18, 29.23], [5.2, 5.31, 29.23], [6.95, 4.43, 27.13], [6.08, 7.06, 27.11], [7.83, 6.18, 25.03], [5.2, 5.32, 25.05], [6.93, 4.45, 22.97], [6.06, 7.07, 22.93], [7.65, 6.08, 20.54], [5.01, 5.3, 20.93], [3.45, 6.18, 31.31], [2.58, 0.05, 31.27], [4.33, 7.93, 29.23], [1.7, 7.06, 29.23], [3.45, 6.18, 27.13], [2.58, 0.06, 27.11], [4.34, 7.95, 25.04], [1.7, 7.07, 25.04], [3.43, 6.22, 23.03], [2.58, 0.06, 22.89], [4.41, 7.98, 20.95], [1.84, 7.07, 20.45]], "largest_force_eV_per_A": 0.016}, "run_times": ["structure search with the learned potential PET-MAD and D3 (156 atoms): 231 s on 16 vCPUs (Intel Xeon).", "r²SCAN+rVV10 relaxation of a slab in our DFT code, 5 runs (60 to 156 atoms): 17 to 236 s each on 16 vCPUs (Intel Xeon).", "r²SCAN+rVV10 single point of a slab in our DFT code, 5 runs (60 to 156 atoms): 19 to 455 s each on 16 vCPUs (Intel Xeon)."]}